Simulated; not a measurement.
{"formula": "Sr2AsN2", "space_group": "C2/m", "property": "effective masses", "method": {"name": "r²SCAN without spin–orbit coupling or phonons, as the bare bands' conductivity masses, averaged over each edge's carriers at 300 K", "program": "The DFT code and BoltzTraP2 26.3.1", "known_error": "Our tests don't cover masses that fail their checks, or that are from a gap under 0.1 eV."}, "notes": ["Carrier masses, by BoltzTraP2 on the DFT code's bands in r²SCAN without spin–orbit coupling, whose gap is 0.08 eV. They are averaged over the carriers in all of a band edge's valleys at 300 K, with one relaxation time. The figures in these notes are only a guide, and aren't given as values.", "The remaining notes are on the crystal's structure and ground state.", "r²SCAN can choose the wrong magnetic order, or give one to a crystal that really has none."], "caution": "Some of these results are doubtful; see the notes after them.", "structure": {"cell": {"a": 8.096, "b": 4.513, "c": 6.971, "beta": 114.45}, "sites": [["Sr", "4i", 0.2434, 0, 0.7512], ["As", "2a", 0, 0, 0], ["N", "4i", 0.4361, 0, 0.5208]], "relaxed_in": "r²SCAN", "starting_structure": "a calculated one from the Alexandria database"}, "values": {"electron_mass_mₑ": null, "hole_mass_mₑ": null}, "ground_state": {"method": "r²SCAN", "program": "dft", "energy_above_hull_meV_per_atom": 84, "magnetic_order": "antiferromagnetic"}, "notes_on_the_results": {"notes": ["Electrons: 0.27 mₑ at 3° from c, 1.41 along b and 3.28 at 3° from the normal to the bc plane, with a harmonic mean of 0.64. Their density-of-states mass, with all bands and valleys, is 1.83 mₑ. At the edge's own wavevector, the next band of its spin lies 0.72 eV higher. Among the states within 0.1 eV of the edge, that vertical distance falls to about 0.45 eV.", "Holes: 0.60 mₑ along b, 0.80 at 6° from [10−1] and 1.67 at 15° from [101], with a harmonic mean of 0.86. Their density-of-states mass, with all bands and valleys, is 0.88 mₑ. At the edge's own wavevector, the next band of its spin lies 0.72 eV lower. Among the states within 0.1 eV of the edge, that vertical distance falls to about 0.59 eV.", "The magnetic cell is twice as large as the crystal's primitive cell. That folds the bands, so the next band can be the same one, brought from another wavevector.", "With a gap under 0.1 eV the masses are unsure, since a slight error in the levels could close it, or change a light mass greatly.", "The remaining notes are on the crystal's structure and ground state.", "In r²SCAN, a gap as narrow as this crystal's is often half the real one, or less."]}, "run_times": {"this_property": ["r²SCAN single point with band energies, 7 runs (10 atoms, 392 k-points, spin-polarised): from 14 s (bands at 1 k-point) to 48 s (bands at 267 k-points) on 16 vCPUs (AMD EPYC), summing to 3.2 min.", "BoltzTraP2, band interpolation and Boltzmann transport (10 atoms, 6 bands, 644 irreducible k-points): 31 s on 4 vCPUs (AMD EPYC).", "Together these used 54 vCPU-minutes."]}}